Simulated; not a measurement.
{"formula": "BaSc2F8", "space_group": "C2", "property": "electric field gradients and quadrupole couplings", "method": {"name": "r²SCAN", "program": "dft", "known_error": "In our tests on 74 crystals, 83 quadrupole couplings of various elements lay typically 10% from the measured ones, and within 25% four times in five, though small ones can be far off."}, "notes": ["The gradients are for atoms at rest. Vzz is the tensor's principal value of largest size. A coupling is the size of eQVzz/h, for the isotope's tabulated quadrupole moment Q (Stone, IAEA, INDC(NDS)-0833, 2021). A site's number counts its element's sites in the structure's order.", "The remaining notes are on the crystal's structure and ground state.", "The gap of a halide in r²SCAN is typically 25 to 35% too narrow, by our tests."], "caution": "Some of these results are doubtful; see the notes after them.", "values": {"sites": {"Ba": {"Vzz_1e21_V_per_m2": -3.14, "asymmetry": 0.5, "isotope": "137Ba", "quadrupole_coupling_size_MHz": 17.9, "highest_NQR_line_MHz": 9.34}, "Sc": {"Vzz_1e21_V_per_m2": -1.8, "asymmetry": 0.83, "Vzz_axis": "at 39° to its shortest bond (to F)", "isotope": "45Sc", "quadrupole_coupling_size_MHz": 9.57, "highest_NQR_line_MHz": 1.9}, "F1": {"Vzz_1e21_V_per_m2": 2.75, "asymmetry": 0.9}, "F2": {"Vzz_1e21_V_per_m2": -3.15, "asymmetry": 0.78}, "F3": {"Vzz_1e21_V_per_m2": 4.54, "asymmetry": 0.41}, "F4": {"Vzz_1e21_V_per_m2": 4.18, "asymmetry": 0.76}}}, "structure": {"cell": {"a": 14.132, "b": 4.801, "c": 4.908, "beta": 100.45}, "sites": [["Ba", "2a", 0, 0, 0], ["Sc", "4c", 0.1909, 0.6351, 0.7115], ["F", "4c", 0.0836, 0.4651, 0.8593], ["F", "4c", 0.0965, 0.8905, 0.5067], ["F", "4c", 0.2002, 0.3684, 0.4047], ["F", "4c", 0.2013, 0.9147, 0.0374]], "relaxed_in": "r²SCAN", "starting_structure": "a calculated one from the Alexandria database"}, "ground_state": {"method": "r²SCAN", "program": "dft", "energy_above_hull_meV_per_atom": 23, "magnetic_order": "none"}, "notes_on_the_results": {"notes": ["Where the asymmetry is near 1, Vzz's sign and axis say little.", "The remaining notes are on the crystal's structure and ground state.", "Another structure of this formula, one built by analogy with a form of BaY₂F₈, in space group C2/m, lies 7 meV per atom below the crystal."]}, "run_times": {"this_property": ["r²SCAN single point with electric field gradients (11 atoms, 240 k-points): 20 s on 4 vCPUs (AMD EPYC)."]}}